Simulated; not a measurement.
{"formula": "Dy2NiMnO6", "space_group": "P2_1/c", "property": "magnetic ordering temperature, exchange couplings and magnons", "method": {"name": "r²SCAN+U (U = 2.4 eV on Ni and 1.7 eV on Mn) fit to collinear orders' energies, with a classical Monte Carlo", "program": "Our DFT code and UppASD 6.0.2", "known_error": "On oxides and fluorides with a U it was mostly too low, and came within a quarter of the measured ordering temperature for 7 of 9 in our first test but only 1 of 11 in a second, where it gave 0.1 to 2 times the measured one, and it was far too high for a ferromagnetic iodide."}, "notes": ["The couplings are from the energies of collinear orders, with the relaxed crystal held. 25 runs were made, in cells of up to 40 atoms. The k-meshes have 24 to 48 points.", "The Curie–Weiss temperature is much rougher than an ordering temperature, and can have the wrong sign where couplings compete.", "A coupling's neighbours are the number of such pairs that an atom of its first site has, on average.", "With a U the couplings and magnons may still be too strong. Classical spins order too low, which can hide that in the temperature.", "The remaining notes are on the crystal's structure and ground state.", "Dy is calculated as trivalent, with its 4f electrons held in the core, so their moment and levels are left out. Its PAW file is pslibrary's, regenerated with an added f projector that was set by agreement with VASP.", "In our tests on oxides, the gap in r²SCAN with a U missed measured ones by 0.5 eV on average, and was about as often too wide as too narrow.", "r²SCAN+U can choose the wrong magnetic order, or give one to a crystal that really has none."], "structure": {"cell": {"a": 5.211, "b": 5.541, "c": 9.083, "beta": 124.54}, "sites": [["Dy", "4e", 0.2296, 0.0717, 0.749], ["Ni", "2a", 0, 0, 0], ["Mn", "2d", 0.5, 0, 0.5], ["O", "4e", 0.1512, 0.1872, 0.4487], ["O", "4e", 0.2614, 0.7082, 0.444], ["O", "4e", 0.364, 0.0342, 0.2581]], "relaxed_in": "r²SCAN+U (U = 2.4 eV on Ni and 1.7 eV on Mn)", "starting_structure": "a calculated one from the Open Quantum Materials Database"}, "values": {"curie_temperature_without_4f_moments_K": 121, "mean_field_temperature_without_4f_moments_K": 169, "curie_weiss_temperature_without_4f_moments_K": 159, "model_keeps_the_order": true, "magnon_bandwidth_meV": 74, "spin_wave_stiffness_meV_Å2": 83, "exchange_stiffness_pJ_per_m": 1.5, "mean_spins_with_what_they_induce_μB": {"Ni": 2.0, "Mn": 3.0}, "chief_couplings": [{"pair": "Ni–Mn", "distance_Å": 3.74, "neighbours": 2, "J_meV": 6.8}, {"pair": "Ni–Mn", "distance_Å": 3.8, "neighbours": 4, "J_meV": 7.7}, {"pair": "Ni–Ni", "distance_Å": 5.21, "neighbours": 2, "J_meV": -1.9}, {"pair": "Mn–Mn", "distance_Å": 7.48, "neighbours": 2, "J_meV": 0.9}]}, "ground_state": {"method": "r²SCAN+U", "program": "our DFT code", "energy_above_hull_meV_per_atom": 0, "magnetic_order_without_4f_moments": "ferromagnetic"}, "notes_on_the_results": {"notes": ["They are fitted to E = −Σ J e·e over pairs of unit vectors, so a positive J favours parallel spins. There are 15 couplings, out to 7.5 Å, which take in those of longer bonds. Of the couplings, 10 are too small to tell from none, and taken as none. The fit has no separate term for 2 bonds within that reach. The fit misses the energies by 0.69 meV per spin, where those energies span 45 meV per spin. With only 7 of the couplings it misses by 0.77, so the others may be standing in for something else, and the results are rough. The 4f spins of Dy are left out, since those electrons are held in the core. So these results are for the other spins alone. In the real crystal the 4f spins couple to those, which can change the order, its temperature and its magnons, most where the other spins' own couplings are weak.", "All of one atom's couplings add up to: Ni +40.7, Mn +46.3 meV.", "In the model this order is stable against every small turn, so no spiral, canting or other order lies lower.", "The magnons are from linear spin-wave theory without anisotropy. Their stiffness is the geometric mean of three principal values that run from 63 to 97 meV Å².", "With the same couplings, quantum spins that all had one S would have mean-field and Curie–Weiss temperatures (S + 1)/S times as large as these classical ones. But the model's moments differ in size, and if the real spins do too, no such factor holds."]}, "run_times": {"this_property": ["Our DFT code, r²SCAN+U single point, 23 runs (spin-polarised): from 13 s (20 atoms, 48 k-points) to 46 s (40 atoms, 24 k-points) on 16 vCPUs (AMD EPYC), summing to 9.5 min.", "Our DFT code, r²SCAN+U single point, 2 runs (20 atoms, 48 k-points, spin-polarised): 20 to 24 s each on 4 vCPUs (AMD EPYC).", "UppASD, classical Heisenberg Monte Carlo temperature scan with the model's ground state and spin waves (4 spins and 16 couplings per cell, supercells of some thousands of spins): 18 s on 16 vCPUs (Intel Xeon).", "Together these used 2.7 vCPU-hours."]}}